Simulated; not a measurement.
{"formula": "Cu3Al4PaO12", "space_group": "Im-3", "property": "magnetic ground state among collinear orders", "method": {"name": "r²SCAN", "program": "dft", "known_error": "On oxides and halides that come out as metals without a U in our tests, it told rightly whether a magnet has a net moment or is an antiferromagnet in 25 of 44, and gave moments to 32 of 38 that have no magnetic order. Its competing phases and elements may have used any of our builds. Put on one zero, their energies agreed within 0.13 meV per atom in nine of ten, but about one magnetic run in fifty ended in another state."}, "notes": ["The moments are spins alone, and a site's is that within a sphere whose radius is about 0.4 of its atom's shortest bond.", "The values with spin–orbit coupling rest on a further run, with no atom moved and the spins started along c. All the others leave it out.", "The polarisation is averaged over about 0.1 eV.", "Few compounds of Pa have been made, so a missing competing phase is likelier than usual.", "Without a U, r²SCAN can turn an insulating oxide or halide with moments into a metal.", "r²SCAN can give a metal moments that are too large, or that the real one lacks, and can choose the wrong order."], "caution": "Some of these results are doubtful; see the notes after them.", "values": {"magnetic_order": "ferromagnetic", "kind_of_order_is_decided_in_this_method": false, "net_moment_μB_per_formula_unit": 2.0, "magnetisation_T": 0.13, "site_moments_μB": {"Cu": 0.47, "O": 0.05}, "spin_polarisation_at_fermi_level_percent": 100, "whole_band_gap_of_the_insulating_spin_eV": 1.95, "with_spin_orbit": {"sizes_of_spin_moments_μB": {"Cu": 0.47}, "net_spin_moment_μB_per_formula_unit": 2.0}, "without_it_on_the_same_k_points": {"sizes_of_spin_moments_μB": {"Cu": 0.47}, "net_spin_moment_μB_per_formula_unit": 2.0}, "list_of_orders": [{"order": "parallel spins", "energy_meV_per_magnetic_atom": 0}, {"order": "spins opposed in 2/3 of the Cu–Cu pairs at 3.58 Å", "energy_meV_per_magnetic_atom": 1.1}, {"order": "spins opposed in all of the Cu–Cu pairs at 3.58 Å", "energy_meV_per_magnetic_atom": 8.2}, {"order": "spins opposed in 1/3 of the Cu–Cu pairs at 3.58 Å", "energy_meV_per_magnetic_atom": 8.5}]}, "structure": {"cell": {"a": 7.162}, "sites": [["Cu", "6b", 0, 0.5, 0.5], ["Al", "8c", 0.25, 0.25, 0.25], ["Pa", "2a", 0, 0, 0], ["O", "24g", 0, 0.1766, 0.2952]], "relaxed_in": "r²SCAN", "starting_structure": "a calculated one from the Alexandria database"}, "ground_state": {"method": "r²SCAN", "program": "dft", "energy_above_hull_meV_per_atom": 40}, "notes_on_the_results": {"notes": ["By their coarse meshes of k-points, the list's energies can be several meV off.", "The magnetic order is undecided, since the lowest states are too close to rank with confidence. One of them has a net moment of 0.7 μB per formula unit, and the values are for another.", "This is the lowest state found from five collinear starts. The list's distances and energies, per Cu, are from rougher runs with fewer k-points, on the structure relaxed from parallel spins. With the full k-points, and relaxed only where that promised a gain, the best other state lies 1.2 meV per Cu higher. The list leaves out the state without moments, which lies at +217.", "The ground state's Fermi level lies about 0.1 eV above a gap of about 0.6 eV, with 2 electrons between them for every 20 atoms, and less than 0.1 eV below a gap of about 1.1 eV, with 1 hole between them for every 20 atoms. It is a half-metal, with its gap in the minority spin."]}}